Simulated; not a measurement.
{"series": "Ions by the loss of H from SnH(NH2)ₙ, in the gas", "what_changes": "the number of NH2 ligands, n", "about": "These values are gathered from the members' own records, and the series may have further members that aren't given here. A pair of members is compared in the methods that have both. The methods disagree on it if two put it in opposite orders, each by more than any stated margin, and it's otherwise too close to tell if one is within that margin. Signs are counted likewise. A percentage is null where the mean size is within the margin. Agreement between methods doesn't show that they're right.", "quantities": [{"quantity": "the threshold at 0 K of dissociative attachment, with the electron on what is lost, in eV", "methods_and_checks": ["A threshold is the least energy that an electron has to bring for the parts at rest, with no barrier or resonance calculated, and a negative one means that the step gives out energy. Single points in PySCF, in a triple-zeta basis with diffuse functions (quadruple zeta for CCSD(T)), on ωB97X-D3(BJ) structures, with a shared spin–orbit shift and, unless the value is vertical, zero-point energy. A member may never have been made. Each ion has the lowest form that any start reached. Other isomers weren't searched for, and may lie lower. Thresholds of attachment aren't checked against measurements."], "members": [{"member": "e⁻ + SnH → Sn + H⁻", "note": "One determinant may give only part of the spin–orbit lowering of the free Sn, so thresholds that produce it may be too high.", "ωB97M-V": 1.79, "PBE0-D3(BJ)": 1.88, "r²SCAN-D4": 1.85, "B2GP-PLYP-D3(BJ)": 1.94, "CCSD(T)": 1.79}, {"member": "e⁻ + SnH(NH2) → Sn(NH2) + H⁻", "ωB97M-V": 1.94, "PBE0-D3(BJ)": 2.02, "r²SCAN-D4": 1.96, "B2GP-PLYP-D3(BJ)": 2.1, "CCSD(T)": 1.98}, {"member": "e⁻ + SnH(NH2)2 → Sn(NH2)2 + H⁻", "ωB97M-V": 0.28, "PBE0-D3(BJ)": 0.49, "r²SCAN-D4": 0.49, "B2GP-PLYP-D3(BJ)": 0.4, "CCSD(T)": 0.29}, {"member": "e⁻ + SnH(NH2)3 → Sn(NH2)3 + H⁻", "ωB97M-V": 2.22, "PBE0-D3(BJ)": 2.22, "r²SCAN-D4": 2.06, "B2GP-PLYP-D3(BJ)": 2.37, "CCSD(T)": 2.31}], "agreement": {"margin": 0.05, "all methods": {"on_each_member's_sign": {"agree": 4, "disagree": 0}, "on_each_pair's_order": {"agree": 6, "disagree": 0}}, "PBE0-D3(BJ) against ωB97M-V": {"on_each_member's_sign": {"agree": 4, "disagree": 0}, "on_each_pair's_order": {"agree": 6, "disagree": 0}, "mean_difference": 0.095, "mean_absolute_difference_as_percent_of_the_mean_size": 6.1, "mean_absolute_difference_in_changes_between_members_as_percent_of_their_mean_size": 10.7}, "r²SCAN-D4 against ωB97M-V": {"on_each_member's_sign": {"agree": 4, "disagree": 0}, "on_each_pair's_order": {"agree": 6, "disagree": 0}, "mean_difference": 0.0325, "mean_absolute_difference_as_percent_of_the_mean_size": 7.2, "mean_absolute_difference_in_changes_between_members_as_percent_of_their_mean_size": 19.3}, "B2GP-PLYP-D3(BJ) against ωB97M-V": {"on_each_member's_sign": {"agree": 4, "disagree": 0}, "on_each_pair's_order": {"agree": 6, "disagree": 0}, "mean_difference": 0.145, "mean_absolute_difference_as_percent_of_the_mean_size": 9.3, "mean_absolute_difference_in_changes_between_members_as_percent_of_their_mean_size": 2.0}, "CCSD(T) against ωB97M-V": {"on_each_member's_sign": {"agree": 4, "disagree": 0}, "on_each_pair's_order": {"agree": 6, "disagree": 0}, "mean_difference": 0.035, "mean_absolute_difference_as_percent_of_the_mean_size": 2.2, "mean_absolute_difference_in_changes_between_members_as_percent_of_their_mean_size": 5.0}}}, {"quantity": "the threshold at 0 K of dissociative ionisation, in eV", "methods_and_checks": ["A threshold is the least energy that an electron has to bring for the parts at rest, with no barrier or resonance calculated, and a negative one means that the step gives out energy. Single points in PySCF, in a triple-zeta basis with diffuse functions (quadruple zeta for CCSD(T)), on ωB97X-D3(BJ) structures, with a shared spin–orbit shift and, unless the value is vertical, zero-point energy. A member may never have been made. Each ion has the lowest form that any start reached. Other isomers weren't searched for, and may lie lower. The check that follows covers only the members that are marked as within it. On 16 measured thresholds of dissociative ionisation (of halomethanes, three hydrides and three carbonyls), ωB97M-V is off by a mean of 0.25 eV (2.1%), which passes the limit of 3% that was set beforehand, as do its trends."], "members": [{"member": "e⁻ + SnH → Sn⁺ + H + 2 e⁻", "ωB97M-V": 9.59, "PBE0-D3(BJ)": 9.62, "r²SCAN-D4": 9.78, "B2GP-PLYP-D3(BJ)": 9.51, "CCSD(T)": 9.65}, {"member": "e⁻ + SnH(NH2) → Sn(NH2)⁺ + H + 2 e⁻", "ωB97M-V": 9.28, "PBE0-D3(BJ)": 9.23, "r²SCAN-D4": 9.34, "B2GP-PLYP-D3(BJ)": 9.17, "CCSD(T)": 9.31}, {"member": "e⁻ + SnH(NH2)2 → Sn(NH2)2⁺ + H + 2 e⁻", "ωB97M-V": 9.54, "PBE0-D3(BJ)": 9.43, "r²SCAN-D4": 9.47, "B2GP-PLYP-D3(BJ)": 9.36, "CCSD(T)": 9.54}, {"member": "e⁻ + SnH(NH2)3 → Sn(NH2)3⁺ + H + 2 e⁻", "note": "Sn(NH2)3⁺ keeps 2 imaginary modes, of up to 77i cm⁻¹, which pushing the atoms that way didn't remove.", "ωB97M-V": 9.54, "PBE0-D3(BJ)": 9.42, "r²SCAN-D4": 9.53, "B2GP-PLYP-D3(BJ)": 9.46, "CCSD(T)": 9.62}], "agreement": {"margin": 0.05, "all methods": {"on_each_member's_sign": {"agree": 4, "disagree": 0}, "on_each_pair's_order": {"agree": 3, "disagree": 0, "too_close_to_tell": 3}}, "PBE0-D3(BJ) against ωB97M-V": {"on_each_member's_sign": {"agree": 4, "disagree": 0}, "on_each_pair's_order": {"agree": 3, "disagree": 0, "too_close_to_tell": 3}, "mean_difference": -0.0625, "mean_absolute_difference_as_percent_of_the_mean_size": 0.8, "mean_absolute_difference_in_changes_between_members_as_percent_of_their_mean_size": 54.8}, "r²SCAN-D4 against ωB97M-V": {"on_each_member's_sign": {"agree": 4, "disagree": 0}, "on_each_pair's_order": {"agree": 3, "disagree": 0, "too_close_to_tell": 3}, "mean_difference": 0.0425, "mean_absolute_difference_as_percent_of_the_mean_size": 0.9, "mean_absolute_difference_in_changes_between_members_as_percent_of_their_mean_size": 91.4}, "B2GP-PLYP-D3(BJ) against ωB97M-V": {"on_each_member's_sign": {"agree": 4, "disagree": 0}, "on_each_pair's_order": {"agree": 3, "disagree": 0, "too_close_to_tell": 3}, "mean_difference": -0.112, "mean_absolute_difference_as_percent_of_the_mean_size": 1.2, "mean_absolute_difference_in_changes_between_members_as_percent_of_their_mean_size": 35.5}, "CCSD(T) against ωB97M-V": {"on_each_member's_sign": {"agree": 4, "disagree": 0}, "on_each_pair's_order": {"agree": 3, "disagree": 0, "too_close_to_tell": 3}, "mean_difference": 0.0425, "mean_absolute_difference_as_percent_of_the_mean_size": 0.4, "mean_absolute_difference_in_changes_between_members_as_percent_of_their_mean_size": 29.0}}}, {"quantity": "the threshold at 0 K of dissociative attachment, with the electron on what remains, in eV", "methods_and_checks": ["A threshold is the least energy that an electron has to bring for the parts at rest, with no barrier or resonance calculated, and a negative one means that the step gives out energy. Single points in PySCF, in a triple-zeta basis with diffuse functions (quadruple zeta for CCSD(T)), on ωB97X-D3(BJ) structures, with a shared spin–orbit shift and, unless the value is vertical, zero-point energy. A member may never have been made. Each ion has the lowest form that any start reached. Other isomers weren't searched for, and may lie lower. Thresholds of attachment aren't checked against measurements."], "members": [{"member": "e⁻ + SnH → Sn⁻ + H", "ωB97M-V": 1.44, "PBE0-D3(BJ)": 1.22, "r²SCAN-D4": 1.17, "B2GP-PLYP-D3(BJ)": 1.33, "CCSD(T)": 1.28}, {"member": "e⁻ + SnH(NH2) → Sn(NH2)⁻ + H", "ωB97M-V": 2.18, "PBE0-D3(BJ)": 1.98, "r²SCAN-D4": 1.95, "B2GP-PLYP-D3(BJ)": 2.1, "CCSD(T)": 2.11}, {"member": "e⁻ + SnH(NH2)2 → Sn(NH2)2⁻ + H", "ωB97M-V": 0.98, "PBE0-D3(BJ)": 0.93, "r²SCAN-D4": 0.98, "B2GP-PLYP-D3(BJ)": 0.87, "CCSD(T)": 0.9}, {"member": "e⁻ + SnH(NH2)3 → Sn(NH2)3⁻ + H", "ωB97M-V": 0.98, "PBE0-D3(BJ)": 0.94, "r²SCAN-D4": 0.9, "B2GP-PLYP-D3(BJ)": 0.88, "CCSD(T)": 0.95}], "agreement": {"margin": 0.05, "all methods": {"on_each_member's_sign": {"agree": 4, "disagree": 0}, "on_each_pair's_order": {"agree": 5, "disagree": 0, "too_close_to_tell": 1}}, "PBE0-D3(BJ) against ωB97M-V": {"on_each_member's_sign": {"agree": 4, "disagree": 0}, "on_each_pair's_order": {"agree": 5, "disagree": 0, "too_close_to_tell": 1}, "mean_difference": -0.128, "mean_absolute_difference_as_percent_of_the_mean_size": 9.1, "mean_absolute_difference_in_changes_between_members_as_percent_of_their_mean_size": 17.0}, "r²SCAN-D4 against ωB97M-V": {"on_each_member's_sign": {"agree": 4, "disagree": 0}, "on_each_pair's_order": {"agree": 5, "disagree": 0, "too_close_to_tell": 1}, "mean_difference": -0.145, "mean_absolute_difference_as_percent_of_the_mean_size": 10.4, "mean_absolute_difference_in_changes_between_members_as_percent_of_their_mean_size": 23.6}, "B2GP-PLYP-D3(BJ) against ωB97M-V": {"on_each_member's_sign": {"agree": 4, "disagree": 0}, "on_each_pair's_order": {"agree": 5, "disagree": 0, "too_close_to_tell": 1}, "mean_difference": -0.1, "mean_absolute_difference_as_percent_of_the_mean_size": 7.2, "mean_absolute_difference_in_changes_between_members_as_percent_of_their_mean_size": 2.5}, "CCSD(T) against ωB97M-V": {"on_each_member's_sign": {"agree": 4, "disagree": 0}, "on_each_pair's_order": {"agree": 5, "disagree": 0, "too_close_to_tell": 1}, "mean_difference": -0.085, "mean_absolute_difference_as_percent_of_the_mean_size": 6.1, "mean_absolute_difference_in_changes_between_members_as_percent_of_their_mean_size": 9.9}}}]}